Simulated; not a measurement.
{"material": "amorphous Fe₅₂B₃₂Co₁₆", "nominal_atomic_percent": {"B": 32.0, "Co": 16.0, "Fe": 52.0}, "how_its_cells_were_made": "The learned potential PET-OMat-S 1.0 cooled 4 melts of about 100 atoms (starting temperature 2500 to 2800 K) at 69 to 77 K/ps, with its pressure corrected to DFT's, to 45% of their starting temperature, and then to 300 K in a few ps. VASP, in r²SCAN at one k-point, with collinear spin from a ferromagnetic start, then relaxed each glass's atoms and volume at 0 K. So fast a quench leaves more disorder than a real glass has, and the composition may really crystallise or unmix.", "cell": "Number 2 of 4. One cell's values scatter about the glass's.", "atoms_in_the_cell": {"B": 32, "Co": 16, "Fe": 52}, "structure": {"method": "A learned potential's quench, relaxed in r²SCAN by VASP.", "cubic_cell_side_angstrom": 9.84, "positions_angstrom": {"B": [[1.26, 6.15, 6.71], [3.19, 7.67, 8.31], [2.04, 8.1, 2.19], [3.74, 3.31, 3.92], [7.59, 0.72, 0.99], [6.44, 7.63, 1.93], [2.0, 4.06, 3.03], [2.55, 6.67, 1.29], [8.68, 6.92, 9.39], [9.55, 6.37, 2.95], [1.41, 9.6, 4.74], [0.92, 3.16, 6.11], [5.03, 1.84, 9.42], [6.92, 7.28, 9.82], [7.2, 9.33, 4.36], [9.53, 9.52, 7.46], [8.45, 3.3, 3.1], [8.24, 5.16, 3.02], [2.33, 6.82, 5.49], [0.38, 0.79, 3.84], [7.78, 4.02, 7.82], [3.33, 4.47, 8.74], [5.28, 6.29, 6.53], [1.5, 2.36, 7.73], [6.42, 6.24, 5.21], [1.98, 1.33, 0.83], [5.78, 9.4, 7.42], [8.16, 6.52, 5.64], [4.92, 3.19, 2.56], [4.68, 2.28, 5.22], [2.77, 1.17, 7.41], [7.59, 1.06, 5.05]], "Co": [[1.42, 0.59, 8.78], [8.0, 6.3, 1.43], [5.55, 6.15, 0.89], [2.98, 2.67, 1.96], [0.69, 2.69, 9.76], [9.11, 2.35, 4.94], [5.98, 1.89, 1.36], [0.29, 8.5, 3.17], [8.72, 0.79, 9.15], [4.16, 8.17, 6.41], [2.46, 8.5, 0.24], [1.44, 6.6, 8.74], [9.36, 4.97, 9.06], [3.68, 6.22, 9.63], [6.87, 2.5, 8.84], [6.18, 0.13, 9.41]], "Fe": [[5.68, 0.43, 5.4], [8.32, 0.8, 3.03], [6.22, 9.62, 2.36], [4.11, 6.31, 4.62], [1.49, 4.36, 7.85], [3.18, 3.05, 6.51], [2.24, 4.74, 5.15], [2.21, 0.28, 2.7], [2.79, 8.29, 4.2], [6.79, 8.09, 6.15], [6.07, 5.97, 3.18], [5.43, 8.19, 4.1], [5.0, 1.61, 7.35], [3.87, 5.07, 2.47], [7.61, 4.59, 4.77], [9.68, 4.57, 1.62], [3.38, 5.88, 7.16], [5.26, 4.33, 7.88], [5.14, 4.37, 5.43], [8.38, 2.61, 0.93], [7.88, 7.51, 3.73], [7.67, 8.48, 8.33], [7.59, 0.67, 7.08], [0.9, 1.03, 6.29], [6.87, 2.83, 6.26], [0.19, 8.53, 9.17], [0.55, 2.38, 2.45], [9.33, 4.74, 6.43], [2.03, 4.63, 0.66], [4.37, 1.14, 3.35], [3.1, 2.45, 9.12], [1.63, 8.48, 6.79], [5.4, 7.4, 8.38], [9.23, 2.6, 7.69], [9.33, 7.2, 7.26], [0.46, 7.03, 1.13], [3.88, 9.63, 8.38], [1.94, 2.27, 4.38], [7.23, 5.91, 7.38], [4.73, 3.8, 0.45], [6.5, 2.38, 3.83], [3.97, 0.5, 0.89], [0.26, 6.81, 4.96], [4.2, 7.91, 2.05], [3.3, 0.44, 5.57], [1.82, 6.23, 3.18], [0.22, 0.27, 1.21], [0.19, 4.38, 4.04], [7.06, 4.84, 9.6], [9.1, 9.36, 5.32], [8.16, 8.64, 1.08], [6.78, 4.08, 2.04]]}}, "density": {"method": "The volume that VASP's r²SCAN gave after the learned potential's quench.", "known_error": "Against 31 measured amorphous metals it was 3% high on average, and its root-mean-square error in a change was 9%.", "g_per_cm3": 7.31}}